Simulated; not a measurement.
{"formula": "Ba2ZnZrS5", "space_group": "Cmc2_1", "property": "refractive index and optical absorption", "method": {"name": "r²SCAN+rVV10 by independent particles, moved to HSE06's gap, without excitons, local fields, phonons or spin–orbit coupling", "program": "dft", "known_error": "In our tests on 54 crystals with direct gaps over 1.2 eV, it missed the refractive index measured below the gap by 3% on average, while Abbe numbers were about a quarter too high, and absorption near the edge was often only half the measured."}, "notes": ["The onsets share the error of HSE06's gap. In our tests on 150 semiconductors to which it gave 1 to 4 eV, HSE06 missed the measured gap by 0.3 eV on average, and was up to about 1 eV too narrow in ionic ones.", "The remaining notes are on the crystal's structure and ground state.", "The gap in r²SCAN+rVV10 is typically 20 to 30% too narrow, by our tests."], "caution": "Some of these results are doubtful; see the notes after them.", "values": {"refractive_index_at_long_wavelengths": 2.44, "electronic_permittivity": 5.98, "refractive_index_at_589_nm": 2.64, "refractive_index_at_589_nm_by_polarisation": {"along a": 2.74, "along b": 2.67, "along c": 2.51}, "birefringence_at_long_wavelengths": 0.147, "birefringence_at_589_nm": 0.222, "abbe_number": null, "onset_of_direct_absorption_at_1_per_μm_eV": 2.23, "onset_above_band_gap_eV": 0.42, "onset_of_direct_absorption_at_10_per_μm_eV": 3.3, "direct_absorption_at_589_nm_per_μm": 0.36, "efficiency_of_an_ideal_solar_cell_0.5_μm_thick_by_direct_absorption_percent": 14.0}, "structure": {"cell": {"a": 3.963, "b": 17.829, "c": 12.6}, "sites": [["Ba", "4a", 0, 0.1123, 0], ["Ba", "4a", 0, 0.1271, 0.3777], ["Zn", "4a", 0, 0.4436, 0.2421], ["Zr", "4a", 0, 0.2084, 0.6739], ["S", "4a", 0, 0.0606, 0.6435], ["S", "4a", 0, 0.2885, 0.0398], ["S", "4a", 0, 0.307, 0.3119], ["S", "4a", 0, 0.3465, 0.6854], ["S", "4a", 0, 0.4991, 0.4026]], "relaxed_in": "r²SCAN+rVV10", "starting_structure": "a calculated one from the Alexandria database"}, "ground_state": {"method": "r²SCAN+rVV10", "program": "dft", "energy_above_hull_meV_per_atom": 24, "magnetic_order": "none"}, "notes_on_the_results": {"notes": ["Every transition is moved up by 0.60 eV, which makes the least direct gap 1.88 eV, as in HSE06. The band gap in HSE06 is 1.81 eV, and without phonons nothing is absorbed between the two.", "The transition across r²SCAN+rVV10's least direct gap, at Γ, is forbidden or nearly so: its Kane energy 2|p|²/m is under 0.01 eV. The first transition at that point whose mean Kane energy is 1 eV or more lies 1.30 eV higher.", "Direct absorption that is under 1 per μm, but can still matter in a thick piece, begins at the least direct gap of 1.88 eV.", "Some polarisation reaches 1 per μm at 2.20 eV, and at 2.64 eV all of them do, a spread of 0.43 eV. By axis, it is first reached at 2.20 eV along a, 2.36 eV along b and 2.64 eV along c. In between, the strongest absorption falls back to 1.3 per μm, at 2.46 eV.", "Up to 9 eV, the mean ε₂, smoothed, has peaks of 6.2 at 3.7 eV and 8.1 at 6.4 eV.", "Light of 589 nm lies above the direct gap, so the index there is the real part of a complex one, which we haven't tested and which can change fast with the wavelength. The mean index rises by 0.1569 from 656 to 486 nm, for an Abbe number of 10.5, which doesn't count, since the crystal absorbs at or near those wavelengths.", "Sunlight (AM1.5G) offers 19.4 mA/cm² above the band gap of 1.81 eV, of which a film 500 nm thick on a mirror, with no reflection at its front, absorbs 10.2 by direct transitions. With only the radiative loss of a perfect absorber with that gap, a film's efficiency would be 14.0%."]}, "run_times": {"this_property": ["HSE06 single point with band energies (18 atoms, 60 k-points, bands at 2 k-points): 52 s on 32 vCPUs (AMD EPYC).", "r²SCAN+rVV10 single point with independent-particle optics, 2 runs (18 atoms, 81 k-points): 31 s (1 k-point for the optics, 57 empty bands) and 4.4 min (112 empty bands) on 16 vCPUs (AMD EPYC).", "Together these used 1.8 vCPU-hours."]}}